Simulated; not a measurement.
{"material": "Ru(0001) on VN(110) (rock salt structure)", "family": "metal films on conducting carbides and nitrides", "design": {"metal": "Ru(0001)", "substrate": "VN(110)"}, "interface": "Ru(0001) on VN(110) (rock salt structure)", "metal_structure": "hcp", "model": "A clean film on a clean face, at 0 K. It is strained to a common cell with at least six of its atoms to a layer, and never to a smaller one or a multiple of that, even where the two lattices match, so it usually meets the face at many different sites. The work of adhesion is the work to part them, or twice the metal's surface energy if that is less. The contact angle follows from it by the Young–Dupré equation.", "method": "r²SCAN+rVV10 with PAW at 450 eV, in the DFT code. The learned potential PET-MAD searched for the face's reconstruction and the film's placing, and DFT relaxed the lowest that it found, with the ceramic's lower half held and the film's outer layers rigid. There is no dipole correction. Each material's crystal and surface energy, and an insulator's band edges, were calculated once beforehand, and aren't among this design's timed runs.", "check_against_measurements": {"summary": "The work of adhesion was compared with published wetting, mostly read at second hand (Samsonov 1980, Xiao 1996, Nicholas 1998, Frage 2002, and others). Nearly all is of liquid drops, whose works were divided by 0.78, the median ratio of the liquids' measured tensions to the calculated surface energies. Only six pairs on these crystals were scored, too few for a verdict. Changes between Ag, Cu, Co and Ni on TiN were 0.89 J/m² off, against 1.68 for predicting none. The one change of substrate was 2.7 J/m² off, against a single doubtful angle for Co on ZrN, so the least change is supported only for a change of metal. On TiN and TiC, Ag, Cu, Co and Sn came out 0.5 to 1.2 J/m² too high. Pairs that reacted in the laboratory or were disputed were left out, though some are allowed here, such as Co on TiC. The angle was not scored, and the height is unchecked. Those six are all on the rock salt structure. Two that were found later, Cu on Mo₂C and Ag on Ti₂SnC, were missed by 0.1 and 0.2 J/m². The second was calculated to wet fully, so its value is just twice silver's surface energy. The other structures are unchecked, as are films of Sb, Bi and compounds.", "properties": {"work of adhesion": {"bar": "missed, with an error in a change of 1.30 J/m² where at most 0.45 was allowed, on 4 independent changes where 8 were needed", "least_change_taken_as_resolved": "1.5 J/m²"}}}, "work_of_adhesion_J_per_m2": 4.18, "work_to_part_J_per_m2": 4.18, "work_to_part_before_sides_relax_J_per_m2": 4.71, "work_to_part_by_PET_MAD_J_per_m2": 3.49, "given_back_as_sides_relax_J_per_m2": {"film": 0.13, "ceramic": 0.4}, "contact_angle_degrees": 73, "metal_surface_energy_J_per_m2": 3.24, "ceramic_surface_energy_mean_of_both_faces_J_per_m2": 2.5, "first_layer_above_highest_ceramic_atom_angstrom": 1.78, "first_layer_to_nearest_ceramic_atom": {"Ru–V": {"least_angstrom": 2.51, "mean_angstrom": 2.62, "film_atoms": 13, "film_atoms_near_the_least": 12, "near_means_within_angstrom": 0.35}, "Ru–N": {"least_angstrom": 2.04, "mean_angstrom": 2.44, "film_atoms": 13, "film_atoms_near_the_least": 8, "near_means_within_angstrom": 0.35}}, "in_the_top_angstrom_of_a_cell_of_the_bare_face": "1 N and 1 V", "area_angstrom2": 82.9, "film_principal_strains": [0.0216, -0.008], "angle_as_laid_between_film_shortest_in_plane_bond_and_face_shortest_repeat_degrees": 6.7, "k_mesh": [4, 2, 1], "structure_relaxed_by_PET_MAD": {"cell_angstrom": [[-5.788, 4.093, 0.0], [-8.682, -8.185, 0.0], [0.0, 0.0, 26.67]], "elements": ["V", "V", "V", "V", "V", "V", "V", "N", "N", "N", "N", "N", "N", "N", "V", "V", "V", "V", "V", "V", "V", "N", "N", "N", "N", "N", "N", "N", "V", "V", "V", "V", "V", "V", "V", "N", "N", "N", "N", "N", "N", "N", "V", "V", "V", "V", "V", "V", "V", "N", "N", "N", "N", "N", "N", "N", "V", "V", "V", "V", "V", "V", "V", "N", "N", "N", "N", "N", "N", "N", "V", "V", "V", "V", "V", "V", "V", "N", "N", "N", "N", "N", "N", "N", "Ru", "Ru", "Ru", "Ru", "Ru", "Ru", "Ru", "Ru", "Ru", "Ru", "Ru", "Ru", "Ru", "Ru", "Ru", "Ru", "Ru", "Ru", "Ru", "Ru", "Ru", "Ru", "Ru", "Ru", "Ru", "Ru", "Ru", "Ru", "Ru", "Ru", "Ru", "Ru", "Ru", "Ru", "Ru", "Ru", "Ru", "Ru", "Ru", "Ru", "Ru", "Ru", "Ru", "Ru", "Ru", "Ru", "Ru", "Ru", "Ru", "Ru", "Ru", "Ru"], "positions_angstrom": [[-10.125, -2.046, 5.753], [-7.231, -2.046, 5.753], [-7.231, 2.047, 5.753], [-4.337, -2.046, 5.753], [-4.337, 2.047, 5.753], [-10.125, -6.138, 5.753], [-7.231, -6.138, 5.753], [-10.124, -4.092, 5.5], [-7.23, -4.092, 5.5], [-7.23, 0.001, 5.5], [-10.124, 0.001, 5.5], [-4.336, 0.001, 5.5], [-1.442, 0.001, 5.5], [-13.018, -4.092, 5.5], [-11.568, -4.096, 6.801], [-8.674, -4.096, 6.801], [-8.674, -0.004, 6.801], [-5.78, -4.096, 6.801], [-5.78, -0.004, 6.801], [-2.886, -0.004, 6.801], [-14.462, -4.096, 6.801], [-11.573, -2.05, 6.971], [-8.679, -2.05, 6.971], [-2.891, -2.05, 6.971], [-5.785, -2.05, 6.971], [-5.785, 2.043, 6.971], [-2.891, 2.043, 6.971], [-8.679, -6.142, 6.971], [-10.129, -2.046, 8.432], [-7.235, -2.046, 8.432], [-7.235, 2.046, 8.432], [-4.341, -2.046, 8.432], [-4.341, 2.046, 8.432], [-10.129, -6.139, 8.432], [-7.235, -6.139, 8.432], [-10.129, -4.093, 8.432], [-7.235, -4.093, 8.432], [-7.235, -0.0, 8.432], [-4.341, -4.093, 8.432], [-4.341, -0.0, 8.432], [-1.447, -0.0, 8.432], [-13.023, -4.093, 8.432], [-11.543, -3.94, 9.812], [-8.714, -3.956, 9.862], [-8.738, 0.151, 9.867], [-5.707, -3.98, 9.886], [-5.751, 0.187, 9.863], [-2.983, 0.196, 9.835], [-0.011, 0.193, 9.823], [-11.571, -1.968, 9.902], [-8.666, -1.95, 9.861], [-2.905, -1.934, 9.851], [-5.793, -1.946, 9.84], [-5.796, 2.178, 9.843], [-2.874, 2.151, 9.895], [-8.675, -6.031, 9.907], [-10.018, -2.082, 11.431], [-7.194, -2.082, 11.369], [-7.241, 2.046, 11.307], [-4.404, -2.092, 11.315], [-4.375, 2.042, 11.34], [-10.003, -6.109, 11.512], [-7.291, -6.098, 11.512], [-10.1, -4.084, 11.34], [-7.188, -4.088, 11.308], [-7.236, 0.028, 11.307], [-10.085, -0.017, 11.356], [-4.385, 0.018, 11.325], [-1.484, 0.07, 11.284], [-13.022, -4.034, 11.31], [-11.547, -4.052, 12.629], [-8.596, -4.033, 12.669], [-8.643, 0.219, 12.728], [-5.724, -3.997, 12.699], [-5.81, 0.221, 12.735], [-2.935, 0.116, 12.646], [-0.039, 0.054, 12.611], [-11.484, -2.041, 12.776], [-8.597, -2.03, 12.738], [-2.918, -1.947, 12.665], [-5.773, -1.994, 12.703], [-5.851, 2.168, 12.696], [-2.967, 2.132, 12.74], [-8.653, -6.098, 12.972], [-9.5, -5.053, 14.776], [-12.141, -5.392, 14.733], [-5.719, -2.176, 14.74], [-8.416, -2.438, 14.756], [-11.093, -2.729, 14.752], [-13.747, -3.107, 14.8], [-1.894, 0.586, 14.86], [-4.538, 0.276, 14.864], [-7.254, -0.031, 14.861], [-9.948, -0.318, 14.862], [-6.846, -4.715, 14.846], [-6.112, 2.47, 14.745], [-3.01, -1.894, 14.726], [-8.272, -4.079, 16.875], [-10.931, -4.404, 16.851], [-4.451, -1.292, 16.873], [-7.122, -1.601, 16.889], [-9.793, -1.909, 16.904], [-12.452, -2.218, 16.921], [-9.335, -6.602, 16.948], [-3.328, 1.28, 16.945], [-6.006, 0.96, 16.93], [-8.69, 0.649, 16.918], [-5.587, -3.758, 16.899], [-13.578, -4.732, 16.848], [-1.778, -0.973, 16.858], [-9.488, -5.047, 19.042], [-12.16, -5.362, 19.042], [-5.704, -2.214, 19.042], [-8.375, -2.529, 19.042], [-11.046, -2.844, 19.042], [-13.718, -3.158, 19.042], [-1.919, 0.619, 19.042], [-4.591, 0.305, 19.042], [-7.262, -0.01, 19.042], [-9.934, -0.325, 19.042], [-6.817, -4.733, 19.042], [-6.149, 2.508, 19.042], [-3.032, -1.899, 19.042], [-8.227, -4.103, 21.17], [-10.898, -4.418, 21.17], [-4.442, -1.27, 21.17], [-7.114, -1.584, 21.17], [-9.785, -1.899, 21.17], [-12.456, -2.214, 21.17], [-9.34, -6.622, 21.17], [-3.329, 1.249, 21.17], [-6.001, 0.934, 21.17], [-8.672, 0.619, 21.17], [-5.555, -3.788, 21.17], [-13.57, -4.733, 21.17], [-1.771, -0.955, 21.17]]}, "structure_relaxed_by_DFT": {"cell_angstrom": [[-5.788, 4.093, 0.0], [-8.682, -8.185, 0.0], [0.0, 0.0, 26.67]], "elements": ["V", "V", "V", "V", "V", "V", "V", "N", "N", "N", "N", "N", "N", "N", "V", "V", "V", "V", "V", "V", "V", "N", "N", "N", "N", "N", "N", "N", "V", "V", "V", "V", "V", "V", "V", "N", "N", "N", "N", "N", "N", "N", "V", "V", "V", "V", "V", "V", "V", "N", "N", "N", "N", "N", "N", "N", "V", "V", "V", "V", "V", "V", "V", "N", "N", "N", "N", "N", "N", "N", "V", "V", "V", "V", "V", "V", "V", "N", "N", "N", "N", "N", "N", "N", "Ru", "Ru", "Ru", "Ru", "Ru", "Ru", "Ru", "Ru", "Ru", "Ru", "Ru", "Ru", "Ru", "Ru", "Ru", "Ru", "Ru", "Ru", "Ru", "Ru", "Ru", "Ru", "Ru", "Ru", "Ru", "Ru", "Ru", "Ru", "Ru", "Ru", "Ru", "Ru", "Ru", "Ru", "Ru", "Ru", "Ru", "Ru", "Ru", "Ru", "Ru", "Ru", "Ru", "Ru", "Ru", "Ru", "Ru", "Ru", "Ru", "Ru", "Ru", "Ru"], "positions_angstrom": [[-10.125, -2.046, 5.753], [-7.231, -2.046, 5.753], [-7.231, 2.047, 5.753], [-4.337, -2.046, 5.753], [-4.337, 2.047, 5.753], [-10.125, -6.138, 5.753], [-7.231, -6.138, 5.753], [-10.124, -4.092, 5.5], [-7.23, -4.092, 5.5], [-7.23, 0.001, 5.5], [-10.124, 0.001, 5.5], [-4.336, 0.001, 5.5], [-1.442, 0.001, 5.5], [-13.018, -4.092, 5.5], [-11.568, -4.096, 6.801], [-8.674, -4.096, 6.801], [-8.674, -0.004, 6.801], [-5.78, -4.096, 6.801], [-5.78, -0.004, 6.801], [-2.886, -0.004, 6.801], [-14.462, -4.096, 6.801], [-11.573, -2.05, 6.971], [-8.679, -2.05, 6.971], [-2.891, -2.05, 6.971], [-5.785, -2.05, 6.971], [-5.785, 2.043, 6.971], [-2.891, 2.043, 6.971], [-8.679, -6.142, 6.971], [-10.129, -2.046, 8.432], [-7.235, -2.046, 8.432], [-7.235, 2.046, 8.432], [-4.341, -2.046, 8.432], [-4.341, 2.046, 8.432], [-10.129, -6.139, 8.432], [-7.235, -6.139, 8.432], [-10.129, -4.093, 8.432], [-7.235, -4.093, 8.432], [-7.235, 0.0, 8.432], [-4.341, -4.093, 8.432], [-4.341, 0.0, 8.432], [-1.447, 0.0, 8.432], [-13.023, -4.093, 8.432], [-11.578, -4.159, 9.797], [-8.666, -4.064, 9.882], [-8.673, 0.114, 9.877], [-5.748, -4.122, 9.85], [-5.79, 0.115, 9.858], [-2.9, 0.191, 9.795], [-0.004, 0.107, 9.848], [-11.592, -2.078, 9.882], [-8.697, -2.013, 9.848], [-2.903, -1.954, 9.835], [-5.798, -2.022, 9.832], [-5.772, 2.123, 9.853], [-2.885, 2.097, 9.94], [-8.692, -6.091, 9.888], [-10.025, -2.08, 11.47], [-7.232, -2.134, 11.341], [-7.254, 2.046, 11.296], [-4.405, -2.083, 11.318], [-4.442, 2.078, 11.451], [-9.968, -6.094, 11.514], [-7.34, -6.108, 11.484], [-10.101, -4.094, 11.331], [-7.188, -4.129, 11.318], [-7.246, -0.017, 11.302], [-10.102, -0.04, 11.304], [-4.376, 0.017, 11.285], [-1.473, 0.054, 11.312], [-13.031, -4.056, 11.331], [-11.558, -4.098, 12.619], [-8.616, -4.085, 12.651], [-8.68, 0.188, 12.659], [-5.725, -4.039, 12.656], [-5.832, 0.16, 12.661], [-2.962, -0.024, 12.601], [-0.04, -0.068, 12.626], [-11.522, -2.075, 12.77], [-8.602, -2.065, 12.75], [-2.938, -1.989, 12.704], [-5.786, -2.037, 12.699], [-5.911, 2.093, 12.785], [-2.943, 2.073, 12.763], [-8.648, -6.159, 13.015], [-9.511, -5.098, 14.768], [-12.152, -5.424, 14.719], [-5.74, -2.181, 14.732], [-8.435, -2.449, 14.757], [-11.121, -2.74, 14.733], [-13.776, -3.093, 14.784], [-1.947, 0.574, 14.845], [-4.567, 0.254, 14.859], [-7.275, -0.04, 14.863], [-9.964, -0.332, 14.846], [-6.852, -4.734, 14.839], [-6.14, 2.433, 14.802], [-3.028, -1.907, 14.759], [-8.283, -4.111, 16.868], [-10.941, -4.426, 16.851], [-4.479, -1.29, 16.886], [-7.148, -1.608, 16.895], [-9.817, -1.917, 16.901], [-12.478, -2.232, 16.916], [-9.365, -6.629, 16.937], [-3.359, 1.256, 16.939], [-6.035, 0.925, 16.932], [-8.718, 0.612, 16.915], [-5.604, -3.792, 16.894], [-13.584, -4.742, 16.867], [-1.795, -0.961, 16.875], [-9.512, -5.069, 19.0], [-12.183, -5.384, 19.0], [-5.728, -2.236, 19.0], [-8.399, -2.551, 19.0], [-11.07, -2.866, 19.0], [-13.742, -3.18, 19.0], [-1.943, 0.598, 19.0], [-4.614, 0.283, 19.0], [-7.286, -0.032, 19.0], [-9.957, -0.347, 19.0], [-6.841, -4.754, 19.0], [-6.173, 2.486, 19.0], [-3.056, -1.921, 19.0], [-8.251, -4.125, 21.127], [-10.922, -4.44, 21.127], [-4.466, -1.291, 21.127], [-7.138, -1.606, 21.127], [-9.809, -1.921, 21.127], [-12.48, -2.236, 21.127], [-9.364, -6.644, 21.127], [-3.353, 1.227, 21.127], [-6.024, 0.912, 21.127], [-8.696, 0.598, 21.127], [-5.579, -3.81, 21.127], [-13.593, -4.754, 21.127], [-1.795, -0.977, 21.127]]}, "run_times": ["search of a film's placings with PET-MAD (136 atoms): 93 s on 16 vCPUs (Intel Xeon).", "r²SCAN+rVV10 relaxation of a slab, 5 runs (52 to 136 atoms): 60 to 1,755 s each on 16 vCPUs (AMD EPYC, Intel Xeon)."]}